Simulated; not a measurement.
{"formula": "C22H32N2O11", "space_group": "P1", "property": "Bader charges", "method": {"name": "r²SCAN+rVV10, with Bader's analysis of the density", "program": "our DFT code", "known_error": "In our tests on over 100 crystals, our DFT code's and VASP's mean charges of an element differed by 0.01 e in the median, and by about 0.3 e at most, in perchlorates, where our DFT code's match a calculation with all the electrons."}, "notes": ["Sites are numbered by element in the order of the structure's list, and are given only where an element's atoms differ by 0.05 e or more.", "A Bader charge is not an oxidation state: in a salt it's usually smaller, and in an alloy it also counts how the atoms share the space.", "Our own script averages the atoms' charges, and gives any maximum of the density on a bond between two like atoms of a non-metal or metalloid to those atoms.", "The remaining notes are on the crystal's structure and ground state.", "In a crystal of molecules, the gap in r²SCAN+rVV10 was typically 35 to 45% narrower than by G₀W₀ in our tests."], "structure": {"cell": {"a": 6, "b": 7.956, "c": 12.275, "alpha": 82.41, "beta": 84.38, "gamma": 89.57}, "sites": [["C", "1a", 0, 0, 0], ["C", "1a", 0.0037, 0.5692, 0.4971], ["C", "1a", 0.0084, 0.1454, 0.8141], ["C", "1a", 0.0089, 0.6631, 0.6849], ["C", "1a", 0.1095, 0.9548, 0.1061], ["C", "1a", 0.1093, 0.1054, 0.9116], ["C", "1a", 0.1114, 0.5761, 0.6024], ["C", "1a", 0.1133, 0.6746, 0.7799], ["C", "1a", 0.1466, 0.7647, 0.1236], ["C", "1a", 0.3195, 0.5001, 0.6157], ["C", "1a", 0.3194, 0.5977, 0.7932], ["C", "1a", 0.3521, 0.0185, 0.5732], ["C", "1a", 0.4229, 0.5103, 0.7112], ["C", "1a", 0.4386, 0.0552, 0.4517], ["C", "1a", 0.4739, 0.3288, 0.1397], ["C", "1a", 0.6601, 0.9645, 0.4279], ["C", "1a", 0.6942, 0.4278, 0.1168], ["C", "1a", 0.6885, 0.9732, 0.8927], ["C", "1a", 0.7855, 0.4353, -0.0037], ["C", "1a", 0.7883, 0.935, 0.9905], ["C", "1a", 0.7989, 0.0785, 0.8045], ["C", "1a", 0.9773, 0.3869, 0.4742], ["H", "1a", 0.0351, 0.7453, 0.8429], ["H", "1a", 0.0725, 0.6555, 0.3397], ["H", "1a", 0.0913, 0.2313, 0.7466], ["H", "1a", 0.1135, 0.0426, 0.4055], ["H", "1a", 0.185, 0.0707, 0.5879], ["H", "1a", 0.2709, 0.1599, 0.9201], ["H", "1a", 0.2718, 0.0191, 0.0986], ["H", "1a", 0.2611, 0.8718, 0.3888], ["H", "1a", 0.3099, 0.573, 0.072], ["H", "1a", 0.3151, 0.0532, 0.3005], ["H", "1a", 0.3435, 0.8823, 0.6006], ["H", "1a", 0.4029, 0.4346, 0.5511], ["H", "1a", 0.3988, 0.6071, 0.8677], ["H", "1a", 0.4143, 0.4988, 0.36], ["H", "1a", 0.4659, 0.1913, 0.4278], ["H", "1a", 0.463, 0.0759, 0.6231], ["H", "1a", 0.5841, 0.4503, 0.7209], ["H", "1a", 0.5251, 0.9206, 0.8858], ["H", "1a", 0.604, 0.6274, 0.3539], ["H", "1a", 0.6675, 0.555, 0.1391], ["H", "1a", 0.6836, 0.5207, 0.9451], ["H", "1a", 0.7003, 0.855, 0.0597], ["H", "1a", 0.7217, 0.1101, 0.7284], ["H", "1a", 0.7839, 0.3107, 0.9688], ["H", "1a", 0.8046, 0.3727, 0.2693], ["H", "1a", 0.8199, 0.1772, 0.5195], ["H", "1a", 0.8523, 0.2138, 0.1927], ["H", "1a", 0.8364, 0.6255, 0.5043], ["H", "1a", 0.8499, 0.7256, 0.6732], ["H", "1a", 0.8872, 0.9107, 0.2379], ["H", "1a", 0.9571, 0.4833, 0.9835], ["H", "1a", 1.0159, 0.3849, 0.1688], ["O", "1a", 0.0319, 0.6736, 0.1965], ["O", "1a", 0.0839, 0.334, 0.3958], ["O", "1a", 0.142, 0.6584, 0.4082], ["O", "1a", 0.2997, 0.7101, 0.0547], ["O", "1a", 0.3051, 0.4005, 0.0978], ["O", "1a", 0.4744, 0.1851, 0.1924], ["O", "1a", 0.5762, 0.5085, 0.3482], ["O", "1a", 0.6685, 0.8514, 0.3662], ["O", "1a", 0.8222, 0.0121, 0.4757], ["O", "1a", 0.8336, 0.296, 0.5452], ["O", "1a", 0.9814, 0.0043, 0.1996], ["N", "1a", 0.2721, 0.0021, 0.3816], ["N", "1a", 0.8532, 0.3441, 0.1915]], "relaxed_in": "r²SCAN+rVV10", "starting_structure": "a measured one from the Crystallography Open Database"}, "values": {"mean_charges_e": {"C": 0.36, "H": 0.25, "O": -1.25, "N": -1.15}, "charges_of_unlike_sites_e": {"C1": -0.04, "C2": 0.53, "C3": -0.04, "C4": -0.04, "C5": 0.53, "C6": -0.04, "C7": -0.02, "C8": -0.04, "C9": 1.69, "C10": -0.06, "C11": -0.04, "C12": -0.02, "C13": -0.05, "C14": 0.31, "C15": 1.75, "C16": 1.75, "C17": 0.31, "C18": -0.05, "C19": -0.02, "C20": -0.06, "C21": -0.04, "C22": 1.69, "H1": 0.07, "H2": 0.63, "H3": 0.07, "H4": 0.51, "H5": 0.04, "H6": 0.06, "H7": 0.1, "H8": 0.5, "H9": 0.66, "H10": 0.52, "H11": 0.04, "H12": 0.07, "H13": 0.05, "H14": 0.61, "H15": 0.08, "H16": 0.03, "H17": 0.06, "H18": 0.07, "H19": 0.63, "H20": 0.08, "H21": 0.03, "H22": 0.06, "H23": 0.05, "H24": 0.04, "H25": 0.49, "H26": 0.65, "H27": 0.52, "H28": 0.08, "H29": 0.06, "H30": 0.63, "H31": 0.04, "H32": 0.51, "O1": -1.26, "O2": -1.25, "O3": -1.18, "O4": -1.25, "O5": -1.28, "O6": -1.27, "O7": -1.24, "O8": -1.28, "O9": -1.28, "O10": -1.25, "O11": -1.18}, "mean_basin_volumes_Å3": {"C": 9.4, "H": 4.9, "O": 16.6, "N": 11.9}}, "ground_state": {"method": "r²SCAN+rVV10", "program": "our DFT code", "energy_above_hull_meV_per_atom": 135, "magnetic_order": "none"}, "notes_on_the_results": {"notes": ["The remaining notes are on the crystal's structure and ground state.", "Its volume ends 6% smaller than in the measured structure from which it began. The calculation leaves out thermal and zero-point expansion."]}, "run_times": {"this_property": ["Our DFT code, r²SCAN+rVV10 single point with Bader charges (67 atoms, 80 k-points): 62 s on 16 vCPUs (AMD EPYC)."]}}